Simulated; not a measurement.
{"title": "A matched pair for the selective deposition of Mo: MoCl₅, with acetone as the inhibitor, on TiN(100) and on Al₂O₃", "precursor": "MoCl₅ [molybdenum pentachloride]", "inhibitor": "acetone", "series": ["Selective deposition: MoCl₅ [molybdenum pentachloride], after each inhibitor, on two surfaces. The first is bare TiN(100), and the second is amorphous Al₂O₃ with 7.2 OH per nm²"], "method": "Plane-wave PAW DFT, on periodic slabs. Learned potentials quenched any glass and proposed the poses and paths, and r²SCAN+rVV10 refined the lowest, so it gives the structures, bond lengths and charges. The other functionals' energies are single points on those structures, with hybrids only where the slab has a gap. A lower pose or path may exist, and only a few sorts of first reaction were searched. On a layer those were up to three sorts at what is left of the surface, and one attack on the inhibitor.", "known_errors": "Such calculations failed our test of whether they predict a measured selectivity. A kinetic rule, which we fixed beforehand, turned their energies into a call of growth on one surface, on the other, or with no selectivity. It was right for 22 of 50 published cases (44%), where always saying “no selectivity” is right for 25. Of the 25 selective cases it got 6 and had 3 backwards, and it called 9 of the other 25 selective. Where all the functionals agreed it was right for 19 of 38. On 24 further cases it got 11, as does that same guess. This tests the slabs, the energies and that rule together, and says nothing of any one energy's accuracy. The simpler comparisons of rates that are given here weren't tested themselves, and neither they nor the methods' agreement should be read as a forecast of whether or where a film grows. Each surface is one small, ideal patch, which is taken to stay as it is. A rate is that of the most reactive site that was found, however scarce, so a face with few such sites can seem as reactive as one with many. Steps, grain boundaries, dirt, later reactions, the precursor's decomposition in the gas and the growth of nuclei are left out, so a ratio of first steps' rates isn't a film's selectivity. This method's transition states missed our check against measurements: r²SCAN+rVV10 put 18 of 19, mostly of small molecules on silicon and metals, lower against the gas than experiments do, and was off by 0.38 eV on average (76% of their mean size, or 3.7 decades in a rate at 250 °C), and rev-vdW-DF2 by 0.30 eV (59%). A second check judged r²SCAN+rVV10's mean errors by pass marks that we fixed beforehand. Its measurements are mostly of small molecules, and its desorptions mostly of weakly bound ones, near 200 K. The 55 free-energy barriers to desorption from metals were 22% off, mostly too high, which passes, but is no better than guessing one value for all (rev-vdW-DF2 was 30% off, mostly too low, and misses). Without Au and Ag r²SCAN+rVV10's error is 32%, which would miss. The 31 on bare oxides and graphite were 18% off, which passes (rev-vdW-DF2 was 29% off, and misses). The 20 prefactors of desorption were 1.5 decades off, mostly too high, which only just passes, but is no better than guessing one value for all. The 16 free-energy barriers to a first reaction on metals were 26% off, mostly too low, which misses (rev-vdW-DF2 was 26% off, mostly too low, and misses). The 14 free-energy barriers to a layer's decomposition on metals were 51% off, mostly too high, which misses, and is no better than guessing one value for all (rev-vdW-DF2 was 50% off, and misses). The worst was four times too high, in a perfect layer that left its fragments no free site, and 3 more layers gave no value. The 10 chances that a precursor reacts at a collision were 4.2 decades off, too high in 8, which misses, and is no better than guessing one value for all (rev-vdW-DF2 was 4.0 decades off, too high in 8, and misses). About half of those references are our estimates from the dose that saturates a face, whereas the calculation is for its best site. The 12 chances that H₂ or CH₄ reacts at a collision with a metal were 1.6 decades off, too high in 12, which passes (rev-vdW-DF2 was 1.0 decades off, too high in 10, and passes). The 43 full layers' densities were 27% off, which misses. On metals the outcome was right for 42 of 43 molecules that react on heating, and 18 of 27 that leave whole, which misses. Another 5 of its slowest cases hadn't ended. No rate was checked for a precursor of Mo, Ru or Hf, on a native oxide, or for any precursor on a layer. The Al₂O₃ slab isn't in its lowest form. The values here count from the slab as it was prepared, unless they say otherwise.", "definitions": "Energies are electronic ones, in eV, with no zero-point term. A binding energy, a top and a reaction energy count from the surface and the molecule apart, and are negative where they lie lower. A reaction's top is its highest saddle, or what stands in for one, and its products may lie higher still. Its barrier is that top above the whole molecule's bound state, as it's given. No barrier was searched between that state and the gas or a path's start, so the desorption barrier is taken as the binding's size. A reaction's values are those of the site where its path was followed, and its product may lie lower at another. A table of the fastest reaction's rates takes each method's own fastest at each temperature. But on a layer each reaction's way in from the gas was followed too, and gives the top where it's the harder step. A star marks what is bound to the surface, and ·H a molecule or ligand that has taken up a hydrogen.", "rates": {"about": "Rates are by transition-state theory, from each named method's energies on r²SCAN+rVV10's structures, with a value for each temperature. The spread is the range of the methods' logarithms. rev-vdW-DF2 and optB88-vdW are close kin, so their agreement shows little. Gases are ideal, with their translation, rigid rotation, symmetry number and spin. Calculated vibrations are r²SCAN+rVV10's harmonic ones, of the whole molecule and of the surface's light atoms that it engages. A small imaginary one counts as real, and any under 50 cm⁻¹ is raised to that. Vibrations from the clean face are r²SCAN+rVV10's harmonic ones for the same sort of state without the inhibitor, so they leave out any entropy that crowding takes. Estimated vibrations come from a rule of ours, which turns a gas's rigid motions into soft vibrations and is fitted to calculated ones, so their prefactors are only typical ones. On 919 calculated states, most of them outside that fit, it misses the free energy's thermal part by 12% on average (about 13-fold in a rate at 280 °C), and by far more with bulky ligands, so it's shifted to match a like calculated state where there is one. Every site is taken to cover 0.2 nm², to match the calculated one, to ignore its neighbours and to trap each molecule that strikes it while it's empty. Desorption follows from that by detailed balance. “At once” marks a constant over kT/h, about 10¹³ s⁻¹, where this theory fails and no spread is given. A reaction's rate is how fast an unreacted site is converted for good, if that were its only reaction. A product can fall back until its by-product leaves, or until a further step uses it up, which is assumed to take a second. Only the time that a site spends unreacted is counted, so a rate can exceed that step's. An H atom that splits off an arriving molecule on a metal is assumed not to return. The rate includes the wait for a molecule, so it can't exceed the collisions, and methods that all reach that limit may still differ on the barrier. Tunnelling, other conformers and a weakly bound molecule's free gliding are left out, so the spread isn't the whole error. These are single steps on an ideal face, and not rates of growth.", "celsius": [250, 400, 550], "pressures_Pa": {"precursor": 10, "inhibitor": 100}}, "surfaces": {"TiN(100)": {"is": "bare TiN(100)", "work_function_eV": {"r²SCAN+rVV10": 2.79}}, "Al₂O₃": {"is": "amorphous Al₂O₃ with 7.2 OH per nm²", "note": "This is one patch of 1.1 nm² of one glass, whose sites differ from each other and from other patches'.", "its_form_here": "These are the values of another form of the surface, 0.15 eV below the prepared one in r²SCAN+rVV10, to which it relaxed once a molecule was taken off.", "slab's_band_edges_from_the_vacuum_eV": {"r²SCAN+rVV10": {"highest_filled": -6.02, "lowest_empty": -1.62}, "HSE06-D3(BJ)": {"highest_filled": -6.81, "lowest_empty": -1.44}}}}, "precursor_on_the_clean_surfaces": {"TiN(100)": {"cell": "1.16 nm², 104 atoms before the gas, 3×3 k-points and 510 eV", "whole_molecule": {"held_by": "4 bonds between its Cl and the face's Ti and 1 bond between its Mo and the face's N", "shortest_distances_Å": {"its Cl to the face's Ti": 2.42, "its Mo to the face's N": 2.23}, "its_most_stretched_bond": "Mo–Cl, by 10%", "bader_charge_of_the_bound_molecule_e": -1.43, "binding_energy_eV": {"r²SCAN+rVV10": -6.57, "rev-vdW-DF2": -5.69, "optB88-vdW": -5.89, "spread": "0.88 eV (13%)"}, "vibrations": "calculated", "desorption": {"log10_prefactor_per_second_at_400_C": 18.9, "log10_rate_constant_per_second": {"r²SCAN+rVV10": [-43.1, -29.3, -20.5], "rev-vdW-DF2": [-34.6, -22.7, -15.1], "optB88-vdW": [-36.6, -24.2, -16.4], "spread": [8.5, 6.6, 5.4]}}}, "fastest_reaction_by_r²SCAN+rVV10_at_400_C": {"equation": "MoCl₅ → MoCl₄* + Cl*", "doubts": ["Some of these results are doubtful; see the notes after them."], "sort": "scission of its Mo–Cl bond", "lengths_at_its_top_Å": {"Mo–Cl, parting": 3.46}, "bader_charge_of_the_gas's_atoms_at_its_end_e": -1.78, "reaction_energy_eV": {"r²SCAN+rVV10": -6.79, "rev-vdW-DF2": -5.97, "optB88-vdW": -6.19, "spread": "0.82 eV (12%)"}, "vibrations": "calculated", "log10_prefactor_per_second_at_400_C": 12.8, "notes_on_the_results": {"doubts": ["By r²SCAN+rVV10 at 400 °C its product mostly falls back, so its rate rests on the assumed further step, and would be higher if that is quicker."]}}}}, "inhibitor_on_the_clean_surfaces": {"TiN(100)": {"cell": "1.16 nm², 104 atoms before the gas, 3×3 k-points and 540 eV", "whole_molecule": {"held_by": "1 bond between its O and the face's Ti and 1 bond between its C and the face's Ti", "shortest_distances_Å": {"its O to the face's Ti": 1.82, "its C to the face's Ti": 2.26}, "its_most_stretched_bond": "C–O, by 20%", "bader_charge_of_the_bound_molecule_e": -1.01, "binding_energy_eV": {"r²SCAN+rVV10": -1.33, "rev-vdW-DF2": -0.96, "optB88-vdW": -1.15, "spread": "0.37 eV (28%)"}, "vibrations": "calculated", "desorption": {"log10_prefactor_per_second_at_400_C": 18.6, "log10_rate_constant_per_second": {"r²SCAN+rVV10": [6.6, 9.3, 11.0], "rev-vdW-DF2": [10.1, 12.0, 13.2], "optB88-vdW": [8.3, 10.6, 12.1], "spread": [3.5, 2.7, 2.2]}}}, "fastest_reaction_by_r²SCAN+rVV10_at_400_C": {"equation": "acetone → C₃H₅O* + H*, by C–H scission, on the face's metal atoms", "doubts": ["Some of these results are doubtful; see the notes after them."], "sort": "scission of one of its C–H bonds on the face's metal atoms", "lengths_at_its_top_Å": {"C–H, parting": 1.62}, "bader_charge_of_the_gas's_atoms_at_its_end_e": -1.16, "vibrations": "calculated", "log10_prefactor_per_second_at_400_C": 14.3, "notes_on_the_results": {"doubts": ["By r²SCAN+rVV10 at 400 °C its H could return within a second, so its rate holds only if that H is carried off."]}}, "other_reactions": [{"equation": "acetone → C₃H₆O*, with new covalent bonds", "notes_on_the_results": {"doubts": ["At 400 °C its product mostly falls back."]}}, {"equation": "acetone → C₃H₅O* + H*, by C–H scission, with the H going to the face's N", "doubts": ["Some of these results are doubtful; see the notes after them."], "notes_on_the_results": {"doubts": ["At 400 °C its product mostly falls back.", "Its reaction energy is that of a lower form of the product, to which no way was calculated."]}}]}, "Al₂O₃": {"doubts": ["Some of these results are doubtful; see the notes after them."], "whole_molecule": {"held_by": "1 bond between its O and the face's Al", "shortest_distances_Å": {"its O to the face's Al": 1.95}, "bader_charge_of_the_bound_molecule_e": -0.02, "binding_energy_eV": {"r²SCAN+rVV10": -1.18, "rev-vdW-DF2": -1.03, "optB88-vdW": -1.15, "HSE06-D3(BJ)": -1.11, "ωB97M-V": -1.15, "spread": "0.15 eV (13%)"}, "vibrations": "calculated", "desorption": {"log10_prefactor_per_second_at_400_C": 17.7, "log10_rate_constant_per_second": {"r²SCAN+rVV10": [7.8, 10.0, 11.4], "rev-vdW-DF2": [9.1, 11.1, 12.3], "optB88-vdW": [8.0, 10.2, 11.6], "HSE06-D3(BJ)": [8.5, 10.5, 11.8], "ωB97M-V": [8.1, 10.3, 11.6], "spread": [1.3, 1.1, 0.9]}}}, "fastest_reaction_by_r²SCAN+rVV10_at_400_C": {"equation": "acetone → acetone*, bound by its C and its O, with one of the face's OH pulled off it and onto the C in the product's settled form", "doubts": ["Some of these results are doubtful; see the notes after them."], "sort": "addition of its C=O across an anion and a cation of the face's", "lengths_at_its_top_Å": {"C–O, forming": 1.92, "O–Al, forming": 1.94}, "bader_charge_of_the_gas's_atoms_at_its_end_e": -0.29, "vibrations": "calculated", "log10_prefactor_per_second_at_400_C": 12.0, "notes_on_the_results": {"doubts": ["By r²SCAN+rVV10 at 400 °C its product mostly falls back, so its rate rests on the assumed further step, and would be higher if that is quicker.", "A path with a saddle 0.14 eV lower was passed over, for its poorer product or its other stages.", "Its reaction energy is that of a lower form of the product, to which no way was calculated."]}}, "other_reactions": [{"equation": "acetone → C₃H₅O* + H*, as an enolate", "doubts": ["Some of these results are doubtful; see the notes after them."], "notes_on_the_results": {"doubts": ["At 400 °C its product mostly falls back.", "A path with a saddle 0.11 eV lower was passed over, for its poorer product or its other stages.", "Its reaction energy is that of a lower form of the product, to which no way was calculated."]}}, {"equation": "O–H* + acetone → O–(acetone·H)*", "notes_on_the_results": {"doubts": ["At 400 °C its product mostly falls back.", "A neighbouring proton served, and at the path's end its group hasn't got the reacting group's own in return."]}}], "notes_on_the_results": {"doubts": ["One of the face's protons moved to, or well towards, another atom under the bound molecule. The binding includes that, and no barrier to it was searched for."]}}}, "inhibitor_layers": {"TiN(100)": {"form": "a layer of C₃H₅O from acetone, held by O–Ti and C–Ti bonds (acetone → C₃H₅O* + ½ H₂)", "molecules_in_the_cell": 6, "molecules_per_nm2": 3.4, "height_Å": 4.1, "bonds_to_the_face": {"C–Ti": {"for_each_molecule": 1.0, "mean_Å": 2.54}, "O–Ti": {"for_each_molecule": 1.0, "mean_Å": 1.97}}, "share_of_the_face_hidden_from_above": 0.78, "widest_opening_from_above_Å": 1.4, "widest_opening_with_one_missing_Å": 4.0, "energy_of_adding_the_first_eV": {"r²SCAN+rVV10": -1.38, "rev-vdW-DF2": -1.12, "optB88-vdW": -1.26, "spread": "0.26 eV (19%)"}}, "Al₂O₃": {"no_layer": "No layer was built, since by r²SCAN+rVV10 the whole molecule leaves within a second even at 100 °C, and no reaction that was found would leave a lasting product within an hour at 1 kPa and up to 400 °C."}}, "precursor_on_a_full_layer": {"TiN(100)": {"cell": "1.78 nm², with 214 atoms in the slab and its layer, 2×2 k-points and a cutoff of 540 eV", "not_searched": ["No further reaction was searched, since in the learned potential the precursor reacts freely with the face itself."], "whole_molecule": {"held_by": "bonding of its Cl to the face's Ti and bonding of its Mo to an inhibitor's C", "shortest_distances_Å": {"its Mo to an inhibitor's C": 2.37, "its Cl to the face's Ti": 2.44}, "height_of_its_Mo_above_the_undisturbed_layer's_highest_heavy_atom_Å": 0.6, "bader_charge_of_the_bound_molecule_e": -1.34, "binding_energy_eV": {"r²SCAN+rVV10": -2.95, "rev-vdW-DF2": -2.08, "optB88-vdW": -2.37, "spread": "0.87 eV (29%)"}, "vibrations": "estimated", "desorption": {"log10_prefactor_per_second_at_400_C": 19.3, "log10_rate_constant_per_second": {"r²SCAN+rVV10": [-8.4, -2.2, 1.7], "rev-vdW-DF2": [0.0, 4.3, 7.1], "optB88-vdW": [-2.7, 2.2, 5.3], "spread": [8.4, 6.5, 5.4]}}}}}, "precursor_on_a_layer_with_one_molecule_missing": {"TiN(100)": {"cell": "1.78 nm², with 205 atoms in the slab and its layer, 2×2 k-points and a cutoff of 540 eV", "not_searched": ["No further reaction was searched, since in the learned potential the precursor reacts freely with the face itself."], "whole_molecule": {"held_by": "bonding of its Cl to the face's Ti and bonding of its Mo to an inhibitor's O", "shortest_distances_Å": {"its Mo to an inhibitor's O": 2.22, "its Cl to the face's Ti": 2.45}, "height_of_its_Mo_above_the_undisturbed_layer's_highest_heavy_atom_Å": 0.3, "bader_charge_of_the_bound_molecule_e": -1.25, "binding_energy_eV": {"r²SCAN+rVV10": -4.32, "rev-vdW-DF2": -3.45, "optB88-vdW": -3.8, "spread": "0.87 eV (20%)"}, "vibrations": "estimated", "desorption": {"log10_prefactor_per_second_at_400_C": 19.3, "log10_rate_constant_per_second": {"r²SCAN+rVV10": [-21.6, -12.4, -6.7], "rev-vdW-DF2": [-13.1, -5.9, -1.3], "optB88-vdW": [-16.5, -8.5, -3.5], "spread": [8.5, 6.5, 5.4]}}}}}, "comparison": {"about": "These are calculated steps on ideal slabs, and no forecast of whether or where a film grows, even where the methods agree. A rule that we built on such steps called 22 of 50 published cases of selective deposition rightly (44%), where always saying “no selectivity” gets 25. What follows comes from the same states as the rates above. The precursor's uptake is how often an empty site gains it for at least a second. Where the bound molecule stays that long, every collision is assumed to count, less any that a calculated saddle before that state turns back. Otherwise it's the collisions times the chance of its likeliest reaction that leaves its central atom there. It has a range where a product can fall back or carry that atom off, or where the whole molecule, if it ignored its neighbours, would fill most sites but leaves within a second, as the further step that uses that state up takes a second or no time. Where r²SCAN+rVV10 has a by-product leave within that second, its calculated exit is the further step, and gives no range. By our own criterion the inhibitor stays where a lone molecule takes the layer's form within 100 s at 100 Pa, and then can't return to the gas within a second. A form that loses an H to a metal, or an acidic one to a bare metallic nitride's N or a metal's adsorbed O (whose hop to the metal is assumed), stays instead unless it's over 0.2 eV uphill in free energy, with that H adsorbed or gone as H₂ at 0.1 Pa, and always where we lack the H's energy. The layer is then taken to be complete, unless heat removes one of its molecules, or takes one over the top of a scission on a metal (other than a β hydrogen's), within a second, which may only thin it, and the precursor then has no rate. Nor has it where a form that wouldn't last crosses such a top, or loses one of two fragments other than H, sooner than it returns to the gas. Otherwise, where no form stays the surface is taken to be clean, though a few molecules may still break there, and where only another form does, whose layer wasn't calculated, the precursor has no rate. A layer is full by our own cut-off on what a further molecule gains, and a missing molecule's site is as it was before the inhibitor came. Further bonds, cross-links and reactions of a molecule's leftover ligands are left out, and only a few sorts of loss were searched. A form that has given off a by-product is assumed not to return, though on a hydroxylated oxide it might, by taking a neighbouring OH's proton.", "the_inhibitor's_fate": {"TiN(100)": {"note": "These leave out its decomposition, which has no calculated rate.", "r²SCAN+rVV10": ["stays unless it decomposes", "stays unless it decomposes", "stays unless it decomposes"], "rev-vdW-DF2": ["stays unless it decomposes", "stays unless it decomposes", "stays unless it decomposes"], "optB88-vdW": ["stays unless it decomposes", "stays unless it decomposes", "stays unless it decomposes"]}, "Al₂O₃": {"r²SCAN+rVV10": ["doesn't stay", "doesn't stay", "doesn't stay"], "rev-vdW-DF2": ["doesn't stay", "doesn't stay", "doesn't stay"], "optB88-vdW": ["doesn't stay", "doesn't stay", "doesn't stay"], "HSE06-D3(BJ)": ["doesn't stay", "doesn't stay", "doesn't stay"], "ωB97M-V": ["doesn't stay", "doesn't stay", "doesn't stay"]}}, "log10_of_the_precursor's_uptake_on_TiN(100)_over_that_on_Al₂O₃": {"without the inhibitor": {"r²SCAN+rVV10": [0.0, 0.0, 0.0], "rev-vdW-DF2": [0.0, 0.0, 0.0], "optB88-vdW": [0.0, 0.0, 0.0], "spread": [0.0, 0.0, 0.0]}}, "at_400_C": {"the inhibitor": "By r²SCAN+rVV10, on TiN(100) the inhibitor stays unless it decomposes, and on Al₂O₃ it doesn't stay. On TiN(100) the layer's form lasts only if the H that it loses is carried off. On TiN(100) no rate is given for the layer's loss by heat or H₂.", "without the inhibitor": "By r²SCAN+rVV10, on TiN(100) the precursor binds by 6.6 eV and stays, and is assumed to be taken up at every collision, which is an upper limit, as any barrier on its way in is left out. On Al₂O₃ the precursor is taken up by reacting (O–H* + MoCl₅ → O–MoCl₄* + HCl), at about 10^4 s⁻¹. On Al₂O₃ part of that reaction's way has no calculated top, so the rate may be too high. Its calculated uptake is within tenfold on the two by all 3 methods. It's over 1 s⁻¹ on both by all 3 methods."}}}